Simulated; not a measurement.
{"formula": "Sc2Pd4Al3", "space_group": "Cmce", "property": "relaxed structure and formation energy", "method": {"name": "r²SCAN", "program": "dft", "known_error": "On alloys and other crystals with few anions or none in our tests, it missed measured formation enthalpies by 0.05 eV per atom and volumes by 1.5% on average. Its competing phases and elements may have used any of our builds. Put on one zero, their energies agreed within 0.13 meV per atom in nine of ten, but about one magnetic run in fifty ended in another state."}, "notes": ["A learned potential took the relaxation's first steps, and DFT finished it. No distortion of lower symmetry was looked for, except any that an order of spins or orbitals brings, so the crystal may be unstable against one.", "The hull is built from a list of measured and predicted phases of these elements, in the same method. Most of those were relaxed by a learned potential and then loosely by DFT, which in a few left the potential's cell as it was.", "In our tests the cohesive energies of 22 transition metals missed by 0.4 eV per atom on average, and a compound carries its elements' errors in proportion.", "The states at the Fermi level are averaged over about 0.1 eV.", "A label such as Pd1 counts that element's sites, in the structure's order.", "The formation energy is relative to hcp Sc (ferromagnetic in r²SCAN, unlike the real metal; the moments lower that metal by about 40 meV per Sc atom), fcc Pd (ferromagnetic in r²SCAN, unlike the real metal; the moments lower that metal by about 10 meV per Pd atom) and fcc Al.", "Our list of phases has no other structure of this formula, so none was compared."], "structure": {"cell": {"a": 5.419, "b": 14.694, "c": 7.484}, "sites": [["Sc", "8f", 0, 0.1049, 0.4123], ["Pd", "8e", 0.25, 0.4385, 0.25], ["Pd", "8f", 0, 0.1806, 0.0217], ["Al", "4a", 0, 0, 0], ["Al", "8e", 0.25, 0.2675, 0.25]], "relaxed_in": "r²SCAN", "before_relaxation": {"source": "a calculated one from the Alexandria database", "space_group": "Cmce", "cell": {"a": 5.458, "b": 14.737, "c": 7.551}, "sites": [["Sc", "8f", 0, 0.1055, 0.4113], ["Pd", "8e", 0.25, 0.4397, 0.25], ["Pd", "8f", 0, 0.1808, 0.0222], ["Al", "4a", 0, 0, 0], ["Al", "8e", 0.25, 0.2679, 0.25]]}}, "values": {"formation_energy_eV_per_atom": -0.897, "energy_above_hull_meV_per_atom": 35, "cohesive_energy_eV_per_atom": 4.81, "band_gap_eV": 0.0, "states_at_fermi_level_per_eV_per_atom": 0.5, "unenhanced_sommerfeld_coefficient_mJ_per_K2_per_mol_of_atoms": 1.18, "density_g_per_cm3": 6.65, "volume_Å3_per_atom": 16.55, "magnetic_order": "none", "dimensions_of_bonding": 3, "is_polar": false, "nearest_neighbours_Å": {"Pd–Al": 2.48, "Sc–Pd": 2.94}, "neighbours": {"Sc": "8 Pd at 2.94 to 3.26 Å, 7 Al at 3.00 to 3.45 Å and 3 Sc (1 at 3.35 and 2 at 3.64 Å)", "Pd1": "3 Al (2 at 2.48 and 1 at 2.51 Å), 4 Pd (2 at 2.71 and 2 at 3.01 Å) and 4 Sc (2 at 2.94 and 2 at 3.05 Å)", "Pd2": "5 Al (2 at 2.53, 2 at 2.56 and 1 at 2.66 Å), 4 Sc (2 at 2.97, 1 at 3.13 and 1 at 3.26 Å) and 2 Pd at 3.01 Å", "Al1": "6 Pd (4 at 2.48 and 2 at 2.66 Å) and 6 Sc (4 at 3.19 and 2 at 3.45 Å) [distorted icosahedron]", "Al2": "5 Pd (1 at 2.51, 2 at 2.53 and 2 at 2.56 Å), 2 Al at 2.71 Å and 4 Sc (2 at 3.00 and 2 at 3.43 Å)"}, "lowest_mixture_of_other_formulas": [{"formula": "ScPd2Al", "space_group": "Fm-3m", "share_of_atoms": 0.444, "formation_energy_eV_per_atom": -0.965, "structure_is_from": "the Materials Project"}, {"formula": "ScPdAl", "space_group": "Pnma", "share_of_atoms": 0.333, "formation_energy_eV_per_atom": -0.893, "structure_is_by_analogy": true}, {"formula": "PdAl", "space_group": "P2_13", "share_of_atoms": 0.222, "formation_energy_eV_per_atom": -0.926, "structure_is_from": "the Materials Project"}], "energy_above_that_mixture_meV_per_atom": 35}, "notes_on_the_results": {"notes": ["No lower state came from starting with parallel or opposed spins."]}, "run_times": {"relaxation_and_ground_state": ["The learned potential PET-MAD, first guess at the structure, which DFT may not use (18 atoms): 15 s on 4 vCPUs (AMD EPYC).", "r²SCAN single point, 2 runs (18 atoms): 14 s (120 k-points, light settings) and 33 s (45 k-points, spin-polarised) on 4 vCPUs.", "r²SCAN single point, 9 runs: from 8 s (18 atoms, 120 k-points, spin-polarised, light settings) to 27 s (36 atoms, 60 k-points, spin-polarised, light settings) on 16 vCPUs (AMD EPYC), summing to 2.4 min.", "r²SCAN relaxation (18 atoms, 144 k-points, 5 steps): 15 s on 16 vCPUs (AMD EPYC).", "r²SCAN single point with band energies (18 atoms, 160 k-points, bands at 152 k-points): 28 s on 16 vCPUs (Intel Xeon).", "Together these used 53 vCPU-minutes."]}}